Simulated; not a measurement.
{"formula": "Ca2Cu2Ga3", "space_group": "C2/m", "property": "plasma frequency and Fermi velocity", "method": {"name": "r²SCAN", "program": "The DFT code and BoltzTraP2 26.3.1", "known_error": "In our tests on 28 metals, its plasma frequencies missed the measured ones by 13% in the median and were mostly too high, most of all in the magnets Fe and FeSn, at 1.7 and 2.6 times the measured."}, "notes": ["BoltzTraP2 interpolated the bands from 3186 irreducible k-points. The sums over the Fermi surface are at 300 K, without spin–orbit coupling. The plasma frequency is Drude's, unscreened. All electrons are taken to have one mean free path λ, which isn't calculated. Correlations that make electrons heavier are left out."], "structure": {"cell": {"a": 10.617, "b": 4.094, "c": 7.146, "beta": 120.89}, "sites": [["Ca", "4i", 0.3615, 0, 0.2336], ["Cu", "4i", 0.3742, 0, 0.8], ["Ga", "2a", 0, 0, 0], ["Ga", "4i", 0.1433, 0, 0.4407]], "relaxed_in": "r²SCAN", "starting_structure": "a calculated one from the Alexandria database"}, "values": {"plasma_frequency_eV": 4.62, "rms_fermi_velocity_1e5_m_per_s": 6.55, "resistivity_times_mean_free_path_1e-16_ohm_m2": 16.7, "lowest_plasma_frequency_eV": 3.93, "highest_plasma_frequency_eV": 5.18, "resistivity_times_mean_free_path_along_best_axis_1e-16_ohm_m2": 13.4, "resistivity_times_mean_free_path_along_worst_axis_1e-16_ohm_m2": 24.1}, "ground_state": {"method": "r²SCAN", "program": "dft", "energy_above_hull_meV_per_atom": 61, "magnetic_order": "none"}, "notes_on_the_results": {"notes": ["The plasma frequency is 5.18 eV along b, 4.67 at 16° from [101] and 3.93 at 9° from [10−1], with a root mean square of 4.62. On their own k-mesh, these sums have 0.36 states per eV and atom at the Fermi level.", "The resistivity times λ is 13.4 × 10⁻¹⁶ Ω m² along b, 15.9 at 18° from [101] and 24.1 at 8° from [10−1], with a harmonic mean of 16.7."]}, "run_times": {"this_property": ["r²SCAN single point with band energies, 8 runs (7 atoms, 360 k-points): from 10 s (bands at 176 k-points) to 22 s (bands at 1,593 k-points) on 16 vCPUs (AMD EPYC), summing to 2.1 min.", "BoltzTraP2, band interpolation and Boltzmann transport, 3 runs (7 atoms, 4 bands): from 10 s (176 irreducible k-points) to 12 s (1,150 irreducible k-points) on 4 vCPUs (Intel Xeon), summing to 32 s.", "BoltzTraP2, band interpolation and Boltzmann transport (7 atoms, 4 bands, 3,186 irreducible k-points): 31 s on 32 vCPUs (AMD EPYC).", "Together these used 52 vCPU-minutes."]}}